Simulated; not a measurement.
{"formula": "CeSi", "space_group": "Pnma", "property": "optical response and colour of a metal", "method": {"name": "r²SCAN", "program": "dft", "known_error": "In our tests on 21 metals, its reflectance near 633 nm missed the measured one by 4 percentage points in the median, but by 19 to 28 in copper, TiN and AuAl₂, and in an earlier test by 38 in VN."}, "notes": ["The spectrum is that of independent particles, without local fields or spin–orbit coupling. The free electrons' damping isn't calculated, but taken as 0.1 eV. The transitions between bands are smeared by 0.1 eV, and their lifetimes, which would smooth peaks and dips, are left out.", "A reflectance is a flat surface's at normal incidence, and the colour is that of its mirror reflection in daylight. They and ε are means over polarisations. The film is free-standing and has that mean ε, and the sunlight is AM1.5G. The sphere is far smaller than the wavelength, and a value for a range is a mean over photon energy.", "These are the figures of the magnetic order that is given, and can change much with that order. The plasma energy and colour can be far off if the moments are false. Correlation, which makes the electrons of a narrow f band heavier, is left out, so the real plasma energies are probably lower. r²SCAN misplaces the f levels of Ce, so the transitions from or to them are unreliable.", "The lowest plasmon is taken as the first energy at which ε₁ rises through zero with an ε₂ under 2, or under 5 if that zero is sharp. The strongest peak of energy loss can lie far higher. Over 8 eV ε₁ often grazes zero, so the plasmon can be many eV wide, and another zero could have counted. Its energy hasn't been tested against measurement.", "The remaining notes are on the crystal's structure and ground state.", "A real form can lie above another if it is made at high pressure or temperature. DFT can also misrank two forms, as r²SCAN puts rutile above anatase, and hcp Co above bcc.", "r²SCAN leaves the 4f electron of trivalent Ce at the Fermi level, which can make an insulator a metal. A partly filled 4f shell has several states in r²SCAN, and a calculation can end in one that is up to 0.1 eV per atom above the lowest.", "r²SCAN can give a metal moments that are too large, or that the real one lacks, and can choose the wrong order."], "caution": "The crystal's structure or ground state is in some doubt; see the notes after the results.", "values": {"unscreened_plasma_energy_of_free_electrons_eV": 2.45, "least_unscreened_plasma_energy_over_polarisations_eV": 2.14, "polarisation_of_plasmon_and_onset": "along b", "lowest_plasmon_eV": 13.59, "interband_onset_eV": null, "reflectance_percent": {"450 nm": 46, "550 nm": 44, "633 nm": 44, "650 nm": 44}, "permittivity_at_633_nm": {"ε1": 6.1, "ε2": 15}, "interband_ε2": {"0.5 eV": 42, "0.75 eV": 33, "1 eV": 25, "1.25 eV": 21, "1.5 eV": 17, "2 eV": 15, "3 eV": 15, "5 eV": 9.1}, "colour_CIELAB": {"L*": 73, "a*": 1, "b*": -1, "C*": 2}, "sunlight_absorbed_by_an_opaque_piece_percent": 51, "daylight_through_a_10_nm_film_percent": 29, "width_of_hyperbolic_range_eV": 0.0, "absorption_of_a_small_sphere_in_water_um2_per_um3": {"400 to 700 nm": 13, "700 to 1350 nm": 6.1}, "mean_interband_ε2_from_800_to_2500_nm": 27}, "structure": {"cell": {"a": 8.281, "b": 3.962, "c": 5.962}, "sites": [["Ce", "4c", 0.1795, 0.25, 0.1147], ["Si", "4c", 0.0334, 0.25, 0.6149]], "relaxed_in": "r²SCAN", "starting_structure": "a measured one from the Crystallography Open Database"}, "ground_state": {"method": "r²SCAN", "program": "dft", "energy_above_hull_meV_per_atom": 11, "magnetic_order": "ferromagnetic", "kind_of_order_is_decided_in_this_method": false}, "notes_on_the_results": {"notes": ["The free electrons' plasma energy is 2.45 eV (2.2 along a, 2.9 along b and 2.1 along c). The plasmon is given for light polarised along b, where the crystal conducts best. That polarisation's ε₁ first rises through zero at 0.40 eV, but with an ε₂ of 67 that is too damped to count as a plasmon. The lowest zero that is sharp, or has little loss, is the plasmon at 13.59 eV.", "For light polarised along b, the ε₂ of the transitions between bands is already over 1 at 0.3 eV, the lowest energy that is looked at, so no onset is given. A clear window, in which it stays under 1 just above the plasmon, is looked for only where the plasmon lies under 5 eV.", "At 633 nm, depending on the polarisation, it reflects 40% along a, 49% along b and 44% along c, a contrast of 9 points.", "The absorption of a small sphere of it in water has no strong, clear peak between 0.5 and 5 eV, but rises to 54 μm² per μm³ by 5 eV. The sphere's plasmon needs ε₁ near −3.5 and a small ε₂.", "From 2.96 eV to 4.22 eV, ε₁ is negative for one polarisation and positive for another, and that is the widest of several such stretches. But to count as hyperbolic it has to be larger in size than ε₂ in both, and no such range is 0.05 eV wide. Within that stretch it comes nearest at 3.45 eV, where ε is 2.7 + 13i along a, −2.6 + 12i along b and 2.8 + 13i along c.", "The remaining notes are on the crystal's structure and ground state.", "The crystal lies 11 meV per atom above another structure of this formula, one built by analogy with a form of LaSi, in space group Cmcm.", "The magnetic order is undecided, since the lowest states are too close to rank with confidence."]}, "run_times": {"this_property": ["r²SCAN single point with independent-particle optics (8 atoms, 432 k-points, 103 empty bands, spin-polarised): 14 min on 16 vCPUs (AMD EPYC)."]}}